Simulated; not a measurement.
{"subject": "SiGe with In on 3.7% of the Si sites (8.7×10²⁰ cm⁻³)", "series": ["Dopants on 3.7% of the Si sites of SiGe (8.7×10²⁰ cm⁻³)", "In on Si in SiGe"], "host": {"name": "SiGe", "space_group": "F-43m", "conventional_vectors_ang": {"a": [5.547, 0.0, 0.0], "b": [0.0, 5.547, 0.0], "c": [0.0, 0.0, 5.547]}, "about": "Its lattice was relaxed beforehand in our DFT code, with r²SCAN. It's an ordered model of an alloy whose real crystals are usually disordered.", "conduction_edge_at": "0.83 of the way from Γ to X", "valence_edge_at": "Γ"}, "cell": {"about": "One neutral dopant in a periodic cell with the undoped lattice, so the dopants form an ordered array, all of them substitutional, with no pairs, clusters or compensating defects. It doesn't show whether so much can be dissolved, or how much of it would be active in a real sample. In particular, one neutral dopant can't form a negative DX centre by taking another's electron.", "formula": "Ge27Si26In", "nearest_dopants_apart_ang": 11.8, "vectors_ang": [[0.0, 8.32, 8.32], [8.32, 0.0, 8.32], [8.32, 8.32, 0.0]]}, "structure": {"method": "r²SCAN in VASP 6.6.1 (our patched build), on a k-mesh of 3×3×3, through Γ, with our own optimiser. PBEsol first relaxed 6 starts with no symmetry in a cell of 64 atoms: the dopant on its site, with its neighbours moved out or in, with a bond broken in either of two ways, and shaken. r²SCAN then relaxed the lowest few there, each with the symmetry that it nearly had, and the best once more with no symmetry and a bond stretched. The lowest, and up to three others that might be lower at this concentration, were then relaxed in this cell. A form with less symmetry is taken only if it's lower by about 0.03 eV. In r²SCAN, a dopant whose valence differs from the replaced atom's began with a moment, and unless one is given lost it, or was lower without it. A hybrid's own relaxation, which wasn't run, might trap a carrier that this leaves free.", "site": "Si site, beside 4 Ge", "point_group": "-43m", "keeps_the_site's_symmetry": true, "dopant's_move_ang": 0.0, "bonds_ang": ["Ge 2.543", "Ge 2.543", "Ge 2.543", "Ge 2.543"], "the_replaced_atom's_bonds_ang": ["Ge 2.402", "Ge 2.402", "Ge 2.402", "Ge 2.402"], "atoms_near_the_dopant_ang": ["In 0.000 0.000 0.000", "Ge -1.468 1.468 1.468", "Ge 1.468 -1.468 1.468", "Ge 1.468 1.468 -1.468", "Ge -1.468 -1.468 -1.468", "Si 2.786 2.786 -0.009", "Si -2.786 -2.786 -0.009", "Si 2.786 -0.009 2.786", "Si 0.009 -2.786 2.786", "Si -2.786 -0.009 -2.786", "Si 0.009 2.786 -2.786", "Si -0.009 2.786 2.786", "Si -2.786 0.009 2.786", "Si -2.786 2.786 0.009", "Si -0.009 -2.786 -2.786", "Si 2.786 0.009 -2.786", "Si 2.786 -2.786 0.009"]}, "lattice_strain": {"method": "r²SCAN in VASP 6.6.1 (our patched build): the doped cell's stress, less the undoped cell's and corrected for the plane waves' cutoff and the forces left on its atoms, over the host's stiffness. This is the strain that would free the cell, to first order, averaged over the dopant's orientations. It includes the free carriers' own effect. The bands below are at the undoped lattice, and the gap's further change is the undoped host's under this strain, in r²SCAN.", "known_error": "Against measured lattices, for 17 dopants in Si, Ge, diamond, GaAs, GaSb and two oxides, the median error in the strain over the dopants' density was 0.25 Å³, or 9%, with every sign right, which passed our check. In those oxides, Nb's in SrTiO₃ was 1% too large, and Sn's in In₂O₃ 37% too small. It has no layered host.", "mean_linear_strain_percent": 0.355, "linear_strain_over_the_dopants'_density_ang3": 4.09, "gap's_further_change_eV": 0.016}, "bands": {"method": "Each method is a self-consistent run in VASP 6.6.1 (our patched build) on the structure above, with a Gaussian smearing of 0.08 eV and no spin–orbit coupling. Our own script unfolds its orbitals by projecting them on the host's Bloch states. A doped cell's band edge is where most of the weight of the host's edge state has gone, so the dopant's own states may lie in the gap beyond it. Where the dopant splits degenerate states, an edge or valley is the mean of those that fold onto one k-point of the cell. Changes are from the same cell with no dopant, and an edge's own shift is against the mean potential at the cores of the host's atoms beyond the dopant's neighbours. A share on an atom is that of the weight within all the atoms' spheres. Carriers count as free where over half of their orbital (or 35%, if that gives a whole number of them) lies on the host's few states nearest the edge, or nearly all on its nearest dozen, and the edge itself holds some. Two filled orbitals that share one such state evenly count as one. The plane waves reach 330 eV, with the PAW files Ge_GW, In_d_GW and Si_GW. The undoped host's Fermi surface for that many carriers comes from fine k-meshes of its primitive cell, in the same method, at 0 K, and gives the rigid bands' values. The unfolded band's shift and slope at 4 pairs of k-points then give the values with the dopant, and those with the same carriers in a uniform background in its place. Those points lie away from the array's Bragg planes, on HSE06's surface for the nearest of 0.5, 1, 2 or 3 carriers in the cell. An ordered array also slows an orbital just by mixing in the host's states that it folds nearby, as a random alloy wouldn't. So the slope is divided by that which the same mixture of up to 14 of the nearest would have in the rigid bands. The Fermi level and the edges keep the array's repulsion between those states, except among nearly level ones, whose mean is taken. The optical mass is ne²/ε₀ωp², with ωp unscreened, so a measured plasma edge lies lower by about √ε∞. It has no enhancement by phonons. None of these functionals has the carriers' dynamical screening, which narrows a real doped crystal's gap, and only the hybrid has part of their exchange.", "known_error": "The masses missed our check against measured plasma energies: for 10 pairs of host and dopant, HSE06's median error was 32%, and the meta-GGAs' 19 to 34%. In HSE06, Mo in In₂O₃ got no mass, and counts as a miss. P in Ge was within 1%, Sn in In₂O₃ about 10% too light, C in GaAs 45% too heavy, and Nb in SrTiO₃ 65% too light. Two labs' masses for Al in ZnO themselves differ by a factor of 1.8. The rise of the absorption edge, or of the Fermi level over the valence edge, missed our check: for 10 donors in oxides and GaN, HSE06's was always above the measured one, by a median of 0.24 eV, or 82%, and the meta-GGAs' by 0.23 to 0.29 eV. It had the right order in 39 of the 41 pairs of one lab's samples that differ by over 0.05 eV. The gap's narrowing by carriers missed our check: for Si in β-Ga₂O₃ and Zn in GaAs, HSE06 gave only about 12% of that inferred from measurements, and the meta-GGAs about 5%. In our tests on F in ZnO and Al in Si, a cutoff of 620 eV with finer grids moved the meta-GGAs' change of gap, Fermi level and mass by at most 1%. For Al in 54 atoms of Si, a finer k-mesh moved HSE06's by 3%, 1% and under 1%. The array's shape matters. For 147 dopants in two shapes of cell, scaled to one concentration, r²SCAN's change of gap differed by a median of 0.012 eV (28% of it), and for one in ten by over 0.04 eV, or more than its own size. Between two shapes of cell, for 120 donors and acceptors in r²SCAN, the dopant's effect on the Fermi level differed by a median of 0.006 eV (2% of its depth), and for one in ten by over 0.04 eV (9%). Its effect on the mass differed by under 4% of the mass for nine in ten.", "HSE06, a screened hybrid": {"k_mesh": "2×2×2, through Γ", "spin": "It was run without spin.", "outcome": "Each dopant gives 1 free hole to the host's valence band, or 8.7×10²⁰ cm⁻³.", "undoped_gap_eV": 1.1, "gap_change_eV": -0.238, "conduction_edge": {"shift_eV": 0.055, "weight_kept_percent": 97, "on_the_dopant_percent": 1.5}, "valence_edge": {"shift_eV": 0.293, "weight_kept_percent": 78, "on_the_dopant_percent": 8.6, "split_between": [{"shift_eV": -0.559, "weight_percent": 20}, {"shift_eV": 0.293, "weight_percent": 78}]}, "next_valleys": [{"band": "conduction", "at": "L", "from_the_edge_when_undoped_eV": 0.43, "change_eV": 0.009}], "free_holes": {"with_the_dopant": {"fermi_level_below_the_valence_edge_eV": 0.331, "fermi_level_below_the_conduction_edge_eV": 1.193, "optical_mass_in_electron_masses": 0.328, "unscreened_plasma_energy_eV": 1.91}, "undoped_in_a_uniform_background": {"gap_change_eV": -0.012, "fermi_level_below_the_valence_edge_eV": 0.334, "optical_mass_in_electron_masses": 0.321, "unscreened_plasma_energy_eV": 1.93}, "undoped_with_rigid_bands": {"fermi_level_below_the_valence_edge_eV": 0.323, "optical_mass_in_electron_masses": 0.324, "unscreened_plasma_energy_eV": 1.92, "states_at_the_fermi_level_per_eV_cm3": 4.3e+21}}, "band_at_the_fermi_surface": {"slope_over_the_undoped_band's": 0.99, "at_each_pair_of_k_points": [0.99, 0.99, 0.99, 0.99], "with_only_the_seven_nearest_put_down_to_the_array": 0.96, "with_the_array's_own_slowing": 0.84, "weight_kept_percent": 73, "on_the_dopant_percent": 9.4, "mostly_in_its_shell": "p", "on_the_replaced_atom_when_undoped_percent": 1.5}, "notes": ["The dopant's effect on the Fermi level's depth is uncertain, as another method's note shows."]}, "r²SCAN, a meta-GGA": {"k_mesh": "6×6×6, through Γ", "spin": "It was started with a moment, and lost it.", "outcome": "Each dopant gives 1 free hole to the host's valence band, or 8.7×10²⁰ cm⁻³.", "undoped_gap_eV": 0.774, "gap_change_eV": -0.188, "conduction_edge": {"shift_eV": 0.056, "weight_kept_percent": 97, "on_the_dopant_percent": 1.6}, "valence_edge": {"shift_eV": 0.244, "weight_kept_percent": 80, "on_the_dopant_percent": 8.5, "split_between": [{"shift_eV": -0.567, "weight_percent": 18}, {"shift_eV": 0.244, "weight_percent": 80}]}, "next_valleys": [{"band": "conduction", "at": "L", "from_the_edge_when_undoped_eV": 0.421, "change_eV": 0.006}], "free_holes": {"with_the_dopant": {"fermi_level_below_the_valence_edge_eV": 0.323, "fermi_level_below_the_conduction_edge_eV": 0.909, "optical_mass_in_electron_masses": 0.328, "unscreened_plasma_energy_eV": 1.91}, "undoped_in_a_uniform_background": {"gap_change_eV": 0.019, "fermi_level_below_the_valence_edge_eV": 0.328, "optical_mass_in_electron_masses": 0.321, "unscreened_plasma_energy_eV": 1.93}, "undoped_with_rigid_bands": {"fermi_level_below_the_valence_edge_eV": 0.328, "optical_mass_in_electron_masses": 0.32, "unscreened_plasma_energy_eV": 1.93, "states_at_the_fermi_level_per_eV_cm3": 4.3e+21}, "rigid_bands'_change_with_spin_orbit_coupling": {"fermi_level's_depth_eV": 0.055, "optical_mass_percent": 8}}, "band_at_the_fermi_surface": {"slope_over_the_undoped_band's": 0.97, "at_each_pair_of_k_points": [0.97, 0.97, 0.97, 0.97], "with_only_the_seven_nearest_put_down_to_the_array": 0.95, "with_the_array's_own_slowing": 0.84, "weight_kept_percent": 74, "on_the_dopant_percent": 9.4, "mostly_in_its_shell": "p", "on_the_replaced_atom_when_undoped_percent": 1.5}, "notes": ["The dopant's effect on the Fermi level's depth is uncertain. Against the uniform background it's -0.00 eV by the sampled k-points, but -0.04 eV by the two cells' own k-meshes, of a depth of 0.32 eV."]}, "TASK, a meta-GGA made for band gaps": {"k_mesh": "6×6×6, through Γ", "spin": "It was started with a moment, and lost it.", "outcome": "Each dopant gives 1 free hole to the host's valence band, or 8.7×10²⁰ cm⁻³.", "undoped_gap_eV": 1.105, "gap_change_eV": -0.201, "conduction_edge": {"shift_eV": 0.057, "weight_kept_percent": 97, "on_the_dopant_percent": 1.1}, "valence_edge": {"shift_eV": 0.258, "weight_kept_percent": 81, "on_the_dopant_percent": 7.9, "split_between": [{"shift_eV": -0.644, "weight_percent": 17}, {"shift_eV": 0.258, "weight_percent": 81}]}, "next_valleys": [{"band": "conduction", "at": "L", "from_the_edge_when_undoped_eV": 0.541, "change_eV": 0.002}], "free_holes": {"with_the_dopant": {"fermi_level_below_the_valence_edge_eV": 0.353, "fermi_level_below_the_conduction_edge_eV": 1.257, "optical_mass_in_electron_masses": 0.307, "unscreened_plasma_energy_eV": 1.97}, "undoped_in_a_uniform_background": {"gap_change_eV": 0.021, "fermi_level_below_the_valence_edge_eV": 0.364, "optical_mass_in_electron_masses": 0.297, "unscreened_plasma_energy_eV": 2.01}, "undoped_with_rigid_bands": {"fermi_level_below_the_valence_edge_eV": 0.364, "optical_mass_in_electron_masses": 0.297, "unscreened_plasma_energy_eV": 2.01, "states_at_the_fermi_level_per_eV_cm3": 3.9e+21}}, "band_at_the_fermi_surface": {"slope_over_the_undoped_band's": 0.96, "at_each_pair_of_k_points": [0.96, 0.96, 0.97, 0.97], "with_only_the_seven_nearest_put_down_to_the_array": 0.94, "with_the_array's_own_slowing": 0.84, "weight_kept_percent": 75, "on_the_dopant_percent": 9.1, "mostly_in_its_shell": "p", "on_the_replaced_atom_when_undoped_percent": 1.5}, "notes": ["The dopant's effect on the Fermi level's depth is uncertain. Against the uniform background it's -0.01 eV by the sampled k-points, but -0.04 eV by the two cells' own k-meshes, of a depth of 0.35 eV."]}, "LAK, a meta-GGA made for gaps and bonding": {"k_mesh": "6×6×6, through Γ", "spin": "It was started with a moment, and lost it.", "outcome": "Each dopant gives 1 free hole to the host's valence band, or 8.7×10²⁰ cm⁻³.", "undoped_gap_eV": 1.111, "gap_change_eV": -0.225, "conduction_edge": {"shift_eV": 0.055, "weight_kept_percent": 97, "on_the_dopant_percent": 1.4}, "valence_edge": {"shift_eV": 0.28, "weight_kept_percent": 76, "on_the_dopant_percent": 9.7, "split_between": [{"shift_eV": -0.529, "weight_percent": 22}, {"shift_eV": 0.28, "weight_percent": 76}]}, "next_valleys": [{"band": "conduction", "at": "L", "from_the_edge_when_undoped_eV": 0.451, "change_eV": 0.004}], "free_holes": {"with_the_dopant": {"fermi_level_below_the_valence_edge_eV": 0.31, "fermi_level_below_the_conduction_edge_eV": 1.197, "optical_mass_in_electron_masses": 0.35, "unscreened_plasma_energy_eV": 1.85}, "undoped_in_a_uniform_background": {"gap_change_eV": 0.018, "fermi_level_below_the_valence_edge_eV": 0.32, "optical_mass_in_electron_masses": 0.338, "unscreened_plasma_energy_eV": 1.88}, "undoped_with_rigid_bands": {"fermi_level_below_the_valence_edge_eV": 0.321, "optical_mass_in_electron_masses": 0.337, "unscreened_plasma_energy_eV": 1.88, "states_at_the_fermi_level_per_eV_cm3": 4.4e+21}}, "band_at_the_fermi_surface": {"slope_over_the_undoped_band's": 0.96, "at_each_pair_of_k_points": [0.96, 0.96, 0.96, 0.96], "with_only_the_seven_nearest_put_down_to_the_array": 0.93, "with_the_array's_own_slowing": 0.8, "weight_kept_percent": 69, "on_the_dopant_percent": 11.0, "mostly_in_its_shell": "p", "on_the_replaced_atom_when_undoped_percent": 1.5}, "notes": ["The dopant's effect on the Fermi level's depth is uncertain. Against the uniform background it's -0.01 eV by the sampled k-points, but -0.05 eV by the two cells' own k-meshes, of a depth of 0.31 eV.", "The mass with the dopant is rough, and may change much with the cell, since the band keeps only 69% of its weight at the sampled k-points."]}, "agreement": "The methods agree on the number of free carriers. At the undoped lattice the gap narrows in HSE06, r²SCAN, TASK and LAK. Against the rigid bands', the optical mass changes by no more than 8% in HSE06, r²SCAN, TASK and LAK."}, "run_times": ["PBEsol relaxation of a doped cell in VASP, 6 runs (64 atoms): 171 to 330 s each on 8 vCPUs (AMD EPYC, Intel Xeon).", "r²SCAN relaxation of a doped cell in VASP, 2 runs (54 to 64 atoms): 352 to 422 s each on 16 vCPUs (AMD EPYC, Intel Xeon).", "r²SCAN relaxation of a doped cell in VASP (64 atoms): 1,102 s on 32 vCPUs (AMD EPYC).", "r²SCAN relaxation of a doped cell in VASP (54 atoms): 712 s on 8 vCPUs (AMD EPYC).", "r²SCAN bands of the doped cell in VASP (54 atoms): 630 s on 16 vCPUs (AMD EPYC).", "r²SCAN stress of the doped cell in VASP (54 atoms): 1,257 s on 16 vCPUs (AMD EPYC).", "r²SCAN stress of the undoped cell in VASP (54 atoms): 821 s on 16 vCPUs (AMD EPYC).", "r²SCAN bands of the doped cell in VASP (54 atoms): 1,129 s on 32 vCPUs (AMD EPYC).", "r²SCAN bands of the undoped cell in VASP (54 atoms): 612 s on 16 vCPUs (AMD EPYC).", "r²SCAN bands of the undoped cell with carriers in a uniform background in VASP (54 atoms): 446 s on 16 vCPUs (AMD EPYC).", "TASK bands of the doped cell in VASP (54 atoms): 517 s on 32 vCPUs (AMD EPYC).", "TASK bands of the undoped cell in VASP (54 atoms): 549 s on 16 vCPUs (Intel Xeon).", "TASK bands of the undoped cell with carriers in a uniform background in VASP (54 atoms): 680 s on 16 vCPUs (AMD EPYC).", "LAK bands of the doped cell in VASP (54 atoms): 691 s on 32 vCPUs (AMD EPYC).", "LAK bands of the undoped cell in VASP (54 atoms): 820 s on 16 vCPUs (AMD EPYC).", "LAK bands of the undoped cell with carriers in a uniform background in VASP (54 atoms): 922 s on 16 vCPUs (AMD EPYC).", "HSE06 bands of the doped cell in VASP (54 atoms): 2,189 s on 32 vCPUs (AMD EPYC).", "HSE06 bands of the undoped cell in VASP (54 atoms): 1,446 s on 32 vCPUs (AMD EPYC).", "HSE06 bands of the undoped cell with carriers in a uniform background in VASP (54 atoms): 969 s on 32 vCPUs (Intel Xeon)."]}